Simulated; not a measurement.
{"formula": "CsRbNpO4", "space_group": "I4mm", "property": "magnetic ground state among collinear orders", "method": {"name": "r²SCAN", "program": "dft", "known_error": "On compounds of Ce, Yb and the actinides in our tests, it told rightly whether a magnet has a net moment or is an antiferromagnet in 29 of 41, and gave moments to 30 of 43 that have no magnetic order."}, "notes": ["The moments are spins alone, and a site's is that within a sphere whose radius is about 0.4 of its atom's shortest bond.", "A label such as O1 counts that element's sites, in the structure's order.", "The values with spin–orbit coupling rest on a further run, with no atom moved and the spins started along c. All the others leave it out. A small change in an actinide's spin doesn't show that the coupling matters little.", "A partly filled 5f shell has several states in r²SCAN, and a calculation can end in one that is up to 0.1 eV per atom above the lowest, with another gap and another ranking of the magnetic orders.", "The moments on neptunium are the spins alone, without the orbital moment, which opposes the spin and is usually as large or larger. The real moments on neptunium, and their order, may be quite different, or they may vanish.", "r²SCAN puts the filled 5f levels of neptunium too high and the empty ones too low, so the real gap may be much wider than r²SCAN's, as it was by 1.5 to 2 eV in our tests of three dioxides.", "With spin–orbit coupling a gap in r²SCAN is usually too narrow, so it needn't be nearer the real one than the gap without."], "caution": "Some of these results are doubtful; see the notes after them.", "values": {"magnetic_order": "antiferromagnetic", "kind_of_order_is_decided_in_this_method": true, "net_moment_μB_per_formula_unit": 0.0, "site_moments_μB": {"Np": [0.94, -0.94], "O1": [0.04, -0.04], "O2": [0.04, -0.04]}, "with_spin_orbit": {"sizes_of_spin_moments_μB": {"Np": 0.88}}, "without_it_on_the_same_k_points": {"sizes_of_spin_moments_μB": {"Np": 0.94}}, "list_of_orders": [{"order": "the ground state's order (spins opposed in all of the Np–Np pairs at 4.35 Å and half at 7.89 Å)", "energy_meV_per_magnetic_atom": -12.7}, {"order": "spins opposed in half of the Np–Np pairs at 4.35 Å and half at 7.89 Å", "energy_meV_per_magnetic_atom": -6.3}, {"order": "parallel spins", "energy_meV_per_magnetic_atom": 0}, {"order": "spins opposed in none of the Np–Np pairs at 4.35 Å and all at 7.89 Å", "energy_meV_per_magnetic_atom": 0.0}]}, "structure": {"cell": {"a": 4.354, "c": 14.531}, "sites": [["Cs", "2a", 0, 0, 0], ["Rb", "2a", 0, 0, 0.3046], ["Np", "2a", 0, 0, 0.6596], ["O", "2a", 0, 0, 0.5287], ["O", "2a", 0, 0, 0.7905], ["O", "4b", 0, 0.5, 0.1606]], "relaxed_in": "r²SCAN", "starting_structure": "a calculated one from the Alexandria database"}, "ground_state": {"method": "r²SCAN", "program": "dft", "energy_above_hull_meV_per_atom": 5}, "notes_on_the_results": {"notes": ["By their coarse meshes of k-points, the list's energies can be several meV off.", "Spins are opposed in all of the Np–Np pairs at 4.35 Å and in none at 6.16 Å. The spins form alternating (110) layers, 3.1 Å apart. The pairs that O bridges at over 140° are Np–O–Np at 4.35 Å (179°), all opposed.", "This is the lowest state found from five collinear starts. The list's distances and energies, per Np, are from rougher runs with fewer k-points, on the structure relaxed from parallel spins. With the full k-points, and relaxed only where that promised a gain, this state lies 12.7 meV per Np below parallel spins. Relaxing this order promised next to no gain, so its structure is the one to which the parallel start relaxed. The list leaves out the state without moments, which lies at +647."]}}